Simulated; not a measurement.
{"formula": "Zr5Si4", "space_group": "P4_12_12", "property": "lattice thermal conductivity", "of": {"temperature_K": 300}, "method": {"name": "the phonons' Boltzmann equation with three-phonon, four-phonon and isotope scattering but none by electrons, and wave-like tunnelling between branches, on forces from r²SCAN", "program": "The DFT code, phono3py 4.13 and FourPhonon 1.3, with our own scripts for the force constants", "known_error": "In our test on six metals, against the lattice's part in published calculations that have the electrons' scattering, three came within 15% and three were about 2 to 4 times too high, and four carbides and nitrides that we checked for their high values were 4 to 9 times too high."}, "notes": ["The conductivity is a mean over directions, for the perfect lattice as it is at 0 K, whether or not that survives to this temperature.", "The force constants were fitted to the forces in 40 randomly displaced supercells, without the long-range forces of Born charges, which need a gap.", "In r²SCAN the crystal has no gap, or one of under 0.1 eV. Heat that electrons carry, which is most of a good metal's, is left out, and so is their scattering of phonons. In our test, InAs, InSb and black phosphorus, whose calculated gaps are under 0.1 eV, came within 13% of their measured conductivities. Cu, TiC and θ-TaN came within 15% of the lattice's part in published calculations that have that scattering, but W was 4 times as high. Al was about 2 to 3.5 times as high as published even without it. TiN, HfN, TaC and NbC, which were checked for their high values, were 4 to 9 times as high as published lattice parts.", "The strongest bonds set the cubic forces' share, which says little of a loosely held atom.", "The carriers' medians are weighted by the heat that each mode carries, and that of the free path needn't be the product of the other two. These medians follow whichever modes still carry the heat, so more scattering can raise them.", "Branches are counted from the lowest at each wavevector.", "The phonons' mesh has 147 wavevectors, and a listed mode's share of the heat is that of all its equivalent wavevectors together. The modes nearest Γ also stand for the longer waves that the mesh misses, so their shares, and those of the lowest frequencies, depend on the mesh.", "Tunnelling between branches is in the conductivity, and is left out of the shares of the heat and of the medians.", "The grains' walls are taken to scatter every phonon. The values by axis within one grain have the bulk crystal's tunnelling.", "An element's sites are numbered in the order in which the structure lists them.", "The heat capacity and the diffusivity too are the vibrations' alone.", "The supercells' electrons are smeared by 0.2 eV, which weakens any anomaly that comes from the Fermi surface.", "Wavevectors q are in the reciprocal axes of the conventional cell."], "caution": "Some of these results are doubtful; see the notes after them.", "values": {"conductivity_W_per_m_K": 7.5, "conductivity_by_axis_W_per_m_K": {"a": 8.2, "b": 8.2, "c": 6.1}, "isotopically_pure_conductivity_W_per_m_K": 7.6, "conductivity_in_100_nm_grains_W_per_m_K": 3.8, "conductivity_by_axis_within_one_100_nm_grain_W_per_m_K": {"a": 4.1, "b": 4.1, "c": 3.4}, "frequency_below_which_heat_is_carried_in_100_nm_grains_cm-1": {"50%": 78, "90%": 115}, "percent_of_heat_by_the_lowest_three_branches_in_100_nm_grains": 66, "lattice_thermal_diffusivity_mm2_per_s": 3.7, "isochoric_heat_capacity_MJ_per_m3_K": 2.0, "heat_carriers": {"median_free_path_nm": 85, "median_speed_km_per_s": 3.7, "median_lifetime_ps": 22, "percent_of_heat_capacity_that_carries_half_the_heat": 0.58}, "frequency_below_which_heat_is_carried_cm-1": {"50%": 63, "90%": 102}, "percent_of_heat_by_frequency_cm-1": {"0 to 40": 14, "40 to 60": 31, "60 to 80": 22, "80 to 100": 23, "100 to 120": 6, "over 120": 5}, "percent_of_heat_by_branch": {"1": 24, "2": 25, "3": 27, "4": 8, "5": 9, "6": 1, "7 to 108": 7}, "modes_that_carry_the_most_heat": [{"branch": 3, "at": "q = (1/7, 0, 0)", "equivalent_wavevectors": 4, "frequency_cm-1": 45, "speed_km_per_s": 6.6, "lifetime_ps": 70, "percent_of_heat": 11.3}, {"branch": 5, "at": "q = (1/7, 1/7, 1/3)", "equivalent_wavevectors": 8, "frequency_cm-1": 80, "speed_km_per_s": 5.4, "lifetime_ps": 21, "percent_of_heat": 4.2}, {"branch": 3, "at": "q = (1/7, 1/7, 0)", "equivalent_wavevectors": 4, "frequency_cm-1": 63, "speed_km_per_s": 6.2, "lifetime_ps": 29, "percent_of_heat": 3.8}, {"branch": 1, "at": "q = (1/7, 0, 1/3)", "equivalent_wavevectors": 8, "frequency_cm-1": 42, "speed_km_per_s": 3.8, "lifetime_ps": 29, "percent_of_heat": 3.4}, {"branch": 2, "at": "q = (1/7, 1/7, 0)", "equivalent_wavevectors": 4, "frequency_cm-1": 38, "speed_km_per_s": 3.9, "lifetime_ps": 65, "percent_of_heat": 3.3}, {"branch": 1, "at": "q = (1/7, 0, 0)", "equivalent_wavevectors": 4, "frequency_cm-1": 25, "speed_km_per_s": 3.8, "lifetime_ps": 57, "percent_of_heat": 3.1}, {"branch": 2, "at": "q = (1/7, 0, 1/3)", "equivalent_wavevectors": 8, "frequency_cm-1": 43, "speed_km_per_s": 3.9, "lifetime_ps": 24, "percent_of_heat": 2.9}, {"branch": 4, "at": "q = (1/7, 0, 1/3)", "equivalent_wavevectors": 8, "frequency_cm-1": 68, "speed_km_per_s": 3.9, "lifetime_ps": 23, "percent_of_heat": 2.8}], "heat_capacity_weighted_anharmonic_linewidth_percent_of_frequency": 0.72, "cubic_forces_at_classical_thermal_displacements_percent_of_harmonic": 12, "four_phonon_percent_of_heat_carrying_phonons_scattering": 3, "tunnelling_percent_of_conductivity": 3}, "structure": {"cell": {"a": 7.14, "c": 13.063}, "sites": [["Zr", "4a", 0.1758, 0.1758, 0], ["Zr", "8b", 0.0009, 0.6485, 0.714], ["Zr", "8b", 0.0012, 0.855, 0.1233], ["Si", "8b", 0.052, 0.3, 0.8116], ["Si", "8b", 0.1479, 0.7951, 0.9279]], "relaxed_in": "r²SCAN", "starting_structure": "a calculated one from the Materials Project"}, "ground_state": {"method": "r²SCAN", "program": "dft", "energy_above_hull_meV_per_atom": 0, "magnetic_order": "none"}, "notes_on_the_results": {"notes": ["Its phonons live so long that scattering by electrons, which is left out, may well dominate. So the conductivity may be several times too high, and fall too fast with temperature.", "The conductivity would be 3% higher without four-phonon scattering, and 1% higher in the relaxation-time approximation.", "Our own correction for the longest sound waves, which phono3py's mesh samples poorly, gives 18% of the conductivity.", "Tunnelling isn't calculated again for the mean values without four-phonon scattering, with one isotope of each element and in grains, but is held at 0.22 W/(m K).", "By the fitted force constants, the lowest optical mode at Γ is 85 cm⁻¹, moving the atoms mostly perpendicular to c, with 84% of its kinetic energy on Zr (47% on Zr3 and 23% on Zr2) and 16% on Si; and the lowest mode of the waves that double the cell, at Z, is 47 cm⁻¹, moving the atoms mostly perpendicular to c, with 81% of its kinetic energy on Zr (34% on Zr3 and 32% on Zr2) and 19% on Si.", "A separate calculation of its harmonic spectrum, by frozen waves, found no imaginary mode at its own wavevectors."]}, "run_times": {"this_property": ["Drawing of randomly displaced supercells: 3 s on 4 vCPUs (AMD EPYC).", "r²SCAN single point, 44 runs: from 53 s (108 atoms, 12 k-points) to 4.7 min (144 atoms, 12 k-points) on 16 vCPUs, summing to 1.7 h.", "phono3py and FourPhonon, phonon Boltzmann transport with three-phonon scattering and randomly sampled four-phonon processes, after a fit of force constants to given forces (36 atoms, 147 three-phonon q-points): 5.9 min on 16 vCPUs (AMD EPYC).", "Together these used 28 vCPU-hours."]}}